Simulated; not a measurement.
{"step": "Rh(CH2CHCH2)(CO)2* → Rh(CH2CHCH2)(CO)* + CO*", "covered_by": "H*, 20 in the cell, or 12.6 a nm²", "face": "MnP-type RhSi(011)", "about": "Part of a network of reactions for the thermal atomic layer deposition of RhSi on itself. The slab was cut from the crystal at rev-vdW-DF2's lattice (a = 5.570, b = 3.107, c = 6.393 Å), and is 7.0 Å thick, with its lowest 50% of atoms held and Si outermost. In rev-vdW-DF2 it had the lowest surface energy of 38 endings of 9 low-index faces that aren't polar, each in its smallest cell, at chemical potentials midway between those of the film's equilibria with its two neighbouring solids. In rev-vdW-DF2's tests of this slab with Cl, CO and an adatom, a finer k-mesh than the energies' moved an energy of adsorption by up to 0.02 eV (1.2%), and more held layers by 0.05 eV (3.8%), where the percentages are of those energies' mean size. The film is taken to be this form of the crystal, though it may grow in another, or be amorphous.", "method": "Plane-wave PAW DFT in our DFT code. rev-vdW-DF2 made the structures and vibrations, from starts that learned potentials proposed, and r²SCAN+rVV10, optB88-vdW and RPBE are single points on those structures. optB88-vdW is close kin to rev-vdW-DF2, so their agreement shows little. RPBE has no dispersion, so it binds large fragments too weakly, to the slab and to each other. A star marks what is adsorbed. Energies are electronic, with no zero-point energy unless they say so. PET-MAD ran with D3 dispersion. The slab is Rh48Si48, with its lowest 48 atoms held, in a cell of 1.58 nm² by 25 Å, with a dipole correction. Its k-mesh is 2×2 shifted for structures and 2×2 shifted for energies, which are extrapolated from a Gaussian smearing of 0.2 eV. Each energy had a search for lower electronic states. rev-vdW-DF2's also tested for a magnet, and the other methods have spin only where it found one. In a bond or a structure the slab's atoms are marked (s) and the layer's (l), and z is from the slab's highest atom under the layer alone. Atoms count as bonded within 1.22 times the sum of their covalent radii plus 0.1 Å, and hollows of different stacking aren't told apart. Wavenumbers are with the slab held still, so by the reduced mass the stretch of a bond to one of its atoms is too low, by up to about half where that atom is much the lighter. The layer is held still too, so the stretch of a heavy atom's bond to one of its light atoms can be several times too low. The layer's copies are spectators, and whatever the equation names is added to them. Every structure has that same count, which stay whole on the slab but are arranged anew, and its energy is taken against the layer alone, as its own search arranged it, which needn't be the lowest way. What is added can squeeze the spectators into the rest of a small cell, which can cost more than on a wide face at this coverage. Only a metal atom that is added, bare or in a complex, may bond to spectators, and not if one of its ligands is their like. Any other bond to one counts as another species, and so as another step. Whether such a layer would form, or last at a process's temperature, isn't tested here. Each reactant and product is at its lowest found, in a cell of its own with the whole layer. But Rh(CH2CHCH2)(CO)2* was sought by landing the free molecule, so a lower form may lie behind a barrier. A path may pass through such a form, and the values still count from the given one.", "the_layer_alone_in_rev-vdW-DF2": {"copies_by_their_bonds": {"H to 1 Rh": 12, "H to 1 Si": 8}}, "search": "The learned potential PET-MAD began 18 scans and 40 guesses with the bonds half made, tried tops in 96 further arrangements of the spectators, and refined the lowest. DFT tried 2 of its lowest paths, and a lower one may exist. Moves between sites, of the spectators too, are taken to be faster than the step.", "known_errors": ["Against 15 barriers of small molecules on Ru, Rh, Ir and NiAl, derived from measurements (three are those of functionals that match molecular beams, one of them RPBE), the mean absolute error was 0.41 eV (46% of the mean size) in rev-vdW-DF2, 0.50 (55%) in r²SCAN+rVV10, 0.35 (39%) in optB88-vdW and 0.16 (18%) in RPBE. On average rev-vdW-DF2 put the 7 from the gas 0.56 eV (77%) too low, the 5 splittings on the surface 0.29 eV (31%) too low and the 3 recombinations 0.28 eV (22%) too high. In rev-vdW-DF2, 29 differences between them of over 0.2 eV (0.87 on average) were 58% off, and 86% had the right sign. So rev-vdW-DF2 missed our pass mark (0.2 eV and 25%, with differences under 50% off and 85% right in sign). RPBE met it. Trends between faces are barely tested. No measured case had a halogen, a precursor or a large ligand, or was on Mo or a silicide.", "In all 26 whole reactions that were checked against tabulated enthalpies (of metal halides, carbonyls and RuO₄), all four methods put the way from the gaseous precursor to the film too far uphill, by a mean 1.6 to 1.9 eV a molecule (47% to 57% of the mean size). Their spread doesn't show this error, and how it's shared among the steps is unknown.", "That check is of clean faces. Among spectators only two values were checked, water's binding among O on Ru and CO's barrier to burning among O on Rh (with 0.44 of a layer, against the measured 0.5), and the mean absolute error was 0.18 eV (20% of the mean size) in rev-vdW-DF2, 0.33 (37%) in r²SCAN+rVV10, 0.18 (21%) in optB88-vdW and 0.27 (30%) in RPBE. These are too few for a pass.", "A lower arrangement may exist. A fragment that is no step's reactant has seldom had such a start.", "Of 161 random states and tops on covered faces, a search twice as long from another seed found one lower by over 0.1 eV for 29 (18%), by 1.12 eV at most, and only a higher one for 25. It found one for 1 of the 2 that had none.", "In 14 random cases with no spin in the narrower cells, VASP's r²SCAN+rVV10 gave the saddles' heights over their two ends within 0.008 eV of this program's on average (1.0% of their mean size), and 0.04 eV at worst."], "outcome": "In DFT a rough band between a minimum of the reactants and one of the products showed no saddle above both, so the top is the highest minimum on it.", "top_above_the_reactants_eV": {"covered": {"rev-vdW-DF2": 1.13, "r²SCAN+rVV10": 1.3, "optB88-vdW": 1.01, "RPBE": 1.07, "range": "0.29 eV, 26% of their mean size (0.29 eV without RPBE)"}, "clean": {"rev-vdW-DF2": 0.5, "r²SCAN+rVV10": 0.57, "optB88-vdW": 0.42, "RPBE": 0.41}}, "top_above_the_free_molecule_eV": {"covered": {"rev-vdW-DF2": -0.56, "r²SCAN+rVV10": -0.53, "optB88-vdW": -0.48, "RPBE": 1.5, "range": "2.06 eV, 268% of their mean size (0.08 eV without RPBE)", "signs": "differ, but only by RPBE's"}, "clean": {"rev-vdW-DF2": -2.33, "r²SCAN+rVV10": -2.58, "optB88-vdW": -2.31, "RPBE": -0.63}}, "rise_of_the_top_from_the_clean_face_eV": {"rev-vdW-DF2": 1.77, "r²SCAN+rVV10": 2.05, "optB88-vdW": 1.83, "RPBE": 2.13, "range": "0.36 eV, 19% of their mean size (0.28 eV without RPBE)", "signs": "agree"}, "entrance": "PET-MAD pressed the molecule through the layer onto the slab and lifted it off in several ways, and DFT relaxed only the highest point of the lowest one or two, with the height of its centre held and springs that keep its bonds from stretching far, which can raise it. A point whose layer then moved by over 0.8 Å is passed over, so the easiest way in may be lower. It lay 3.8 Å from the slab, and at -0.29 eV against the free molecule in rev-vdW-DF2. So no clear barrier over the gas was seen, but the potential may hide one further in.", "rates": {"about": "By transition-state theory, at kT/h over the highest in free energy of the top and the two sides, with no tunnelling, diffusion or count of equivalent paths. Where two fragments meet, a constant is per site, and is to be multiplied by both coverages. The adsorbate's atoms vibrate harmonically on a rigid slab, with imaginary modes and those under 50 cm⁻¹ raised to that, which understates the entropy of what is loosely bound. They leave out the layer's own vibrations and the entropy of its arrangements. The products apart have no energy here, so no rise to them is counted.", "°C": [200, 300, 400], "forward": {"rev-vdW-DF2_zero_point_change_to_the_top_eV": -0.04, "rev-vdW-DF2_prefactor_over_the_top_at_300_°C_per_s": "1.9e+13", "log10_rate_constant_per_s": {"rev-vdW-DF2": [1.5, 3.7, 5.2], "r²SCAN+rVV10": [-0.3, 2.2, 3.9], "optB88-vdW": [2.7, 4.7, 6.0], "RPBE": [2.2, 4.2, 5.6], "range": [3.0, 2.5, 2.1], "range_without_RPBE": [3.0, 2.5, 2.1]}}, "from_the_gas": {"about": "Of an ideal gas that is trapped at every collision, and then either leaves or takes this step, on 15 sites a nm². It assumes a free way to where the path begins, which may be a ready hole in the layer, so the real chance may be orders of magnitude lower.", "collisions_per_site_and_s_at_10_Pa": [5700.0, 5200.0, 4800.0], "log10_chance_per_collision_if_the_way_in_is_free": {"rev-vdW-DF2": [-1.9, -2.7, -3.2], "r²SCAN+rVV10": [-2.1, -2.9, -3.4], "optB88-vdW": [-2.7, -3.3, -3.8], "RPBE": [-23.7, -20.7, -18.6], "range": [21.8, 18.0, 15.4], "range_without_RPBE": [0.8, 0.6, 0.6]}}}, "in_rev-vdW-DF2": {"apart": {"Rh(CH2CHCH2)(CO)2*": "Rh to 4 Rh and 2 Si; C to 1 Si; C to 1 Rh (×2); Rh to a spectator's H"}, "along_the_path": {"before": {"eV_against_the_top_on_the_structures_mesh": -1.12, "parting_Rh1–C12_Å": 2.03, "bonded": "Rh to 4 Rh and 2 Si; C to 1 Si; C to 1 Rh (×2); Rh to a spectator's H"}, "top": {"eV_against_the_top_on_the_structures_mesh": 0.0, "parting_Rh1–C12_Å": 3.31, "bonded": "Rh to 4 Rh and 2 Si; C to 1 Si; C to 1 Rh; C to 1 Rh and 1 Si; Rh to a spectator's H (×2)"}, "after": {"eV_against_the_top_on_the_structures_mesh": 0.0, "parting_Rh1–C12_Å": 3.31, "bonded": "Rh to 4 Rh and 2 Si; C to 1 Si; C to 1 Rh; C to 1 Rh and 1 Si; Rh to a spectator's H (×2)"}}, "at_the_top": {"bonds_to_the_slab_Å": {"Rh1–Si(s)": [2.43, 2.45], "Rh1–Rh(s)": [2.75, 2.87, 2.9, 2.94], "C2–Si(s)": [1.93], "C10–Rh(s)": [2.11], "C12–Rh(s)": [2.03], "C12–Si(s)": [2.04]}, "own_bonds_Å": {"Rh1–C5": 2.28, "C2–C5": 1.5, "Rh1–C7": 2.29, "C5–C7": 1.39, "Rh1–C10": 2.01, "C10–O11": 1.18, "C12–O13": 1.19}, "bader_charge_e": -1.39, "bader_charges_e": {"Rh1": -0.02, "C2": -0.6, "C5": -0.07, "C7": -0.07, "C10": 0.81, "O11": -1.1, "C12": 0.48, "O13": -1.07}, "work_function_eV": {"the_layer_alone": 5.13, "with_it": 5.0}, "wavenumbers_cm-1": "96 97 115 123 141 155 175 214 230 238 279 301 382 386 392 427 441 457 496 545 677 758 893 930 944 988 1070 1151 1229 1368 1393 1494 1718 1828 2943 3011 3055 3059 3150", "to_the_nearest_spectators_Å": ["Rh1–H(l) 1.76", "Rh1–H(l) 1.82", "C12–H(l) 2.31"], "structure_Å": "Rh1 0.00 0.00 0.75; C2 2.26 -1.41 2.10; H3 3.30 -1.18 2.37; H4 2.02 -2.43 2.43; C5 1.27 -0.40 2.61; H6 1.65 0.58 2.91; C7 -0.05 -0.73 2.92; H8 -0.36 -1.77 2.95; H9 -0.68 -0.02 3.46; C10 -0.58 1.82 1.40; O11 -0.65 2.36 2.44; C12 -3.17 -0.95 0.89; O13 -2.81 -0.89 2.02; Si(s) -0.15 0.02 -1.69; Rh(s) -2.42 -0.33 -0.89; Rh(s) 1.95 1.13 -1.08; Rh(s) -0.83 2.21 -0.66; Rh(s) -0.42 -2.33 -0.88; Si(s) 1.96 -1.31 0.19; Si(s) -5.12 -1.46 0.58; H(l) -0.45 -1.70 0.75; H(l) 1.53 0.96 0.57; H(l) -4.20 -2.98 0.49"}}, "notes": ["On the clean face, the Rh–C distance is already 2.80 Å in the minimum before the saddle, which is past what counts as a bond.", "In RPBE the reactant lies above the free molecule at this structure, so barriers and rates from that state mean little there."], "notes_on_the_results": {"doubts": ["The top, with the layer, moves an atom of the slab by about 1.17 Å, so it doesn't simply lie on the face as that was cut."]}, "run_times": ["a search for a fragment's layers with the learned potential PET-MAD (134 atoms): 4,256 s on 16 vCPUs (AMD EPYC).", "anneals by molecular dynamics, and relaxations with a learned potential, and not DFT (116 atoms): 100 s on one shared H100.", "relaxations with a learned potential, and not DFT (116 atoms): 1 s on one shared H100.", "rev-vdW-DF2 relaxation of a slab in our DFT code, 5 runs (116 atoms): 66 to 246 s each on 16 vCPUs (AMD EPYC, Intel Xeon).", "rev-vdW-DF2 single point on a slab in our DFT code, with a search for lower electronic states, 4 runs (116 to 129 atoms): 105 to 503 s each on 16 vCPUs (AMD EPYC, Intel Xeon).", "a search for a fragment's poses with the learned potential PET-MAD (109 atoms): 1,769 s on 16 vCPUs (AMD EPYC).", "a search for a step's saddles with the learned potential PET-MAD, 2 runs (109 to 129 atoms): 2,290 to 2,429 s each on 16 vCPUs (AMD EPYC, Intel Xeon).", "a search for a fragment's poses among spectators with the learned potential PET-MAD (129 atoms): 1,085 s on 16 vCPUs (AMD EPYC).", "rev-vdW-DF2 search for a saddle and its ends in our DFT code, with the learned potential PET-MAD choosing the steps (129 atoms): 3,175 s on 16 vCPUs (Intel Xeon).", "r²SCAN+rVV10 single point on a slab in our DFT code, with a search for lower electronic states, 2 runs (116 to 129 atoms): 126 to 274 s each on 16 vCPUs (AMD EPYC, Intel Xeon).", "optB88-vdW single point on a slab in our DFT code, with a search for lower electronic states, 2 runs (116 to 129 atoms): 94 to 157 s each on 16 vCPUs (Intel Xeon).", "RPBE single point on a slab in our DFT code, with a search for lower electronic states, 2 runs (116 to 129 atoms): 32 to 73 s each on 16 vCPUs (AMD EPYC, Intel Xeon).", "rev-vdW-DF2 force constants of an adsorbate by finite differences in our DFT code, 3 runs (129 atoms): 632 to 1,479 s each on 16 vCPUs (AMD EPYC, Intel Xeon)."]}